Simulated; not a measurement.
{"step": "SiH3N(C(CH3)(NCH(CH3)2))(CH(CH3)2)* → SiH2N(C(CH3)(NCH(CH3)2))(CH(CH3)2)* + H*", "face": "NiSi₂(111)", "about": "Part of a network of reactions for the thermal atomic layer deposition of NiSi2 on itself. The slab was cut from the crystal at rev-vdW-DF2's lattice (a = 5.437 Å), and is 10.9 Å thick, with its lowest 50% of atoms held and Si outermost. In rev-vdW-DF2 it had the lowest surface energy of 18 endings of 9 low-index faces that aren't polar, each in its smallest cell, at chemical potentials midway between those of the film's equilibria with its two neighbouring solids. In rev-vdW-DF2's tests of this slab with Cl, CO and an adatom, a finer k-mesh than the energies' moved an energy of adsorption by up to 0.02 eV (2.5%), a wider cell (where the site was the same) by 0.009 eV (1.1%), and more held layers by 0.01 eV (1.2%), where the percentages are of those energies' mean size.", "method": "Plane-wave PAW DFT in our DFT code. rev-vdW-DF2 made the structures and vibrations, from starts that learned potentials proposed, and r²SCAN+rVV10, optB88-vdW and RPBE are single points on those structures. optB88-vdW is close kin to rev-vdW-DF2, so their agreement shows little, and RPBE has no dispersion, so it binds large fragments too weakly. A star marks what is adsorbed. Each fragment is alone in its cell on a clean face, where a film that grows is crowded and rough. Energies are electronic, with no zero-point energy unless they say so. The slab is Ni48Si96, with its lowest 72 atoms held, in a cell of 1.54 nm² by 30 Å, with a dipole correction. Its k-mesh is 2×2 shifted for structures and 2×2 shifted for energies, which are extrapolated from a Gaussian smearing of 0.2 eV. Each energy had a search for lower electronic states. rev-vdW-DF2's also tested for a magnet, and the other methods have spin only where it found one. Wavenumbers are with the slab held still, so by the reduced mass the stretch of a bond to one of its atoms is too low, by up to about half where that atom is much the lighter. Reactants and products are each at their lowest found, and apart, from runs that aren't among those timed here. For a metal complex that any cycle doses, a whole silane, H2, O2, O3 and N2O, that is only among the forms in which it lands from the gas. Free molecules and solids were relaxed in rev-vdW-DF2 too, in cells and meshes of their own, and each method has one cutoff for them and the slab. Atoms count as bonded within 1.22 times the sum of their covalent radii plus 0.1 Å, and hollows of different stacking aren't told apart.", "search": "The learned potential PET-MAD began 18 scans and 40 guesses with the bonds half made, and refined the lowest, which it also tried at 24 other places. Another learned potential climbed from 32 copies of the lowest tops. DFT tried 2 of the lowest paths, and a lower one may exist. Moves between sites and conformers are taken to be faster than the step. One calculator jumped between all these structures, which is the likely cause of any warning on its trajectory's energy.", "known_errors": ["Against 15 barriers of small molecules on Ru, Rh, Ir and NiAl, derived from measurements (three are those of functionals that match molecular beams, one of them RPBE), the mean absolute error was 0.41 eV (46% of the mean size) in rev-vdW-DF2, 0.50 (55%) in r²SCAN+rVV10, 0.35 (39%) in optB88-vdW and 0.16 (18%) in RPBE. On average rev-vdW-DF2 put the 7 from the gas 0.56 eV (77%) too low, the 5 splittings on the surface 0.29 eV (31%) too low and the 3 recombinations 0.28 eV (22%) too high. In rev-vdW-DF2, 29 differences between them of over 0.2 eV (0.87 on average) were 58% off, and 86% had the right sign. So rev-vdW-DF2 missed our pass mark (0.2 eV and 25%, with differences under 50% off and 85% right in sign). RPBE met it. Trends between faces are barely tested. No measured case had a halogen, a precursor or a large ligand, or was on Mo or a silicide.", "A random 162 steps were searched again on PET-MAD alone, about three times as hard and from another seed. In rev-vdW-DF2 its top was over 0.1 eV lower (about 14% of a typical barrier) in 24, and that much higher in 11. Only 10 of the lower ones were converged saddles that lead to the products, and those were at most 0.5 eV lower.", "As a test of the program alone, VASP made r²SCAN+rVV10 single points on the same structures for 1099 steps of smaller fragments without spin. Its barriers differed from our DFT code's by a mean 0.004 eV (0.6% of their mean size), and by at most 0.03."], "outcome": "The top is a saddle that was converged on DFT's forces, with a negative curvature along its mode. DFT relaxations from its two sides gave the structures before and after it. Those could stop at 0.05 eV/Å, so either may be a shelf and no true minimum.", "top_above_the_reactants_eV": {"rev-vdW-DF2": 0.74, "r²SCAN+rVV10": 0.66, "optB88-vdW": 0.84, "RPBE": 1.45, "range": "0.79 eV, 86% of their mean size (0.18 eV without RPBE)"}, "top_above_the_free_molecule_eV": {"rev-vdW-DF2": 0.09, "r²SCAN+rVV10": -0.02, "optB88-vdW": -0.01, "RPBE": 2.19, "range": "2.21 eV, 383% of their mean size (0.11 eV without RPBE)", "signs": "too near zero to tell"}, "reaction_energy_eV": {"rev-vdW-DF2": -1.1, "r²SCAN+rVV10": -1.43, "optB88-vdW": -1.01, "RPBE": -0.61, "range": "0.82 eV, 79% of their mean size (0.42 eV without RPBE)", "signs": "agree"}, "rates": {"about": "By transition-state theory, at kT/h over the highest in free energy of the top and the two sides, with no tunnelling, diffusion or count of equivalent paths. Where two fragments meet, a constant is per site, and is to be multiplied by both coverages. The adsorbate's atoms vibrate harmonically on a rigid slab, with imaginary modes and those under 50 cm⁻¹ raised to that, which understates the entropy of what is loosely bound.", "°C": [200, 300, 400], "forward": {"rev-vdW-DF2_zero_point_change_to_the_top_eV": -0.05, "rev-vdW-DF2_prefactor_over_the_top_at_300_°C_per_s": "3.3e+10", "log10_rate_constant_per_s": {"rev-vdW-DF2": [3.3, 4.5, 5.4], "r²SCAN+rVV10": [4.1, 5.2, 6.0], "optB88-vdW": [2.2, 3.6, 4.6], "RPBE": [-4.4, -1.8, 0.0], "range": [8.5, 7.0, 6.0], "range_without_RPBE": [1.9, 1.6, 1.4]}}, "backward": {"rev-vdW-DF2_zero_point_change_to_the_top_eV": -0.07, "rev-vdW-DF2_prefactor_over_the_top_at_300_°C_per_s": "1.4e+12", "log10_rate_constant_per_s": {"rev-vdW-DF2": [-6.7, -3.4, -1.1], "r²SCAN+rVV10": [-9.3, -5.6, -2.9], "optB88-vdW": [-6.8, -3.5, -1.1], "RPBE": [-9.1, -5.4, -2.8], "range": [2.6, 2.2, 1.8], "range_without_RPBE": [2.6, 2.2, 1.8]}}, "from_the_gas": {"about": "Of an ideal gas that is trapped at every collision, and then either leaves or takes this step, on 15 sites a nm².", "collisions_per_site_and_s_at_10_Pa": [6200.0, 5600.0, 5200.0], "log10_chance_per_collision": {"rev-vdW-DF2": [-8.7, -8.5, -8.3], "r²SCAN+rVV10": [-7.5, -7.5, -7.4], "optB88-vdW": [-7.6, -7.5, -7.5], "RPBE": [-31.0, -26.9, -24.0], "range": [23.5, 19.4, 16.6], "range_without_RPBE": [1.2, 1.0, 0.9]}}}, "in_rev-vdW-DF2": {"apart": {"SiH3N(C(CH3)(NCH(CH3)2))(CH(CH3)2)*": "no bond to the slab", "SiH2N(C(CH3)(NCH(CH3)2))(CH(CH3)2)*": "N to 1 Si; Si to 1 Si", "H*": "H to 1 Si"}, "along_the_path": {"before": {"eV_against_the_top_on_the_structures_mesh": -0.45, "parting_Si18–H21_Å": 1.52, "bonded": "C to 1 Si; N to 1 Si"}, "top": {"eV_against_the_top_on_the_structures_mesh": 0.0, "parting_Si18–H21_Å": 1.82, "bonded": "C to 1 Si; N to 1 Si; Si to 1 Si; H to 1 Si"}, "after": {"eV_against_the_top_on_the_structures_mesh": -0.75, "parting_Si18–H21_Å": 2.69, "bonded": "C to 1 Si; N to 1 Si; Si to 1 Si; H to 1 Ni and 1 Si"}}, "at_the_top": {"bonds_to_the_slab_Å": {"C5–Si(s)": [2.1], "N6–Si(s)": [1.84], "Si18–Si(s)": [2.6], "H21–Si(s)": [1.58]}, "own_bonds_Å": {"C1–C5": 1.53, "C5–N6": 1.51, "N6–C7": 1.5, "C7–C9": 1.54, "C7–C13": 1.53, "C5–N17": 1.45, "N17–Si18": 1.74, "Si18–H19": 1.49, "Si18–H20": 1.49, "Si18–H21": 1.82, "N17–C22": 1.48, "C22–C24": 1.53, "C22–C28": 1.54}, "bader_charge_e": -1.4, "bader_charges_e": {"C1": 0.01, "C5": 0.19, "N6": -1.31, "C7": 0.31, "C9": 0.01, "C13": 0.01, "N17": -1.4, "Si18": 2.4, "C22": 0.34, "C24": 0.01, "C28": 0.03}, "work_function_eV": {"clean": 4.74, "with_it": 4.02}, "largest_move_of_a_slab_atom_Å": 0.41, "wavenumbers_cm-1": "261i 59 69 81 94 108 116 146 164 179 184 195 205 226 234 245 263 272 304 310 356 380 392 418 455 463 478 503 543 628 645 667 759 794 809 838 854 896 897 908 911 917 919 932 991 1030 1074 1087 1097 1106 1106 1143 1154 1165 1289 1295 1310 1335 1344 1346 1362 1365 1381 1416 1420 1421 1428 1430 1439 1447 1450 1453 1460 1667 2133 2159 2920 2923 2931 2937 2939 2941 2947 2988 2996 3000 3002 3011 3021 3032 3033 3043 3064", "structure_Å": "C1 0.00 0.00 2.67; H2 -1.03 0.37 2.70; H3 0.32 -0.22 3.70; H4 0.00 -0.94 2.10; C5 0.93 1.01 2.01; N6 2.34 0.52 1.80; C7 3.01 -0.05 3.02; H8 2.63 0.53 3.88; C9 2.73 -1.54 3.24; H10 1.67 -1.79 3.33; H11 3.24 -1.88 4.16; H12 3.14 -2.13 2.41; C13 4.53 0.13 2.94; H14 4.82 1.16 2.71; H15 4.99 -0.15 3.90; H16 4.97 -0.53 2.17; N17 1.06 2.24 2.77; Si18 2.50 3.17 2.45; H19 2.18 4.58 2.80; H20 3.62 2.69 3.31; H21 3.89 3.76 1.43; C22 -0.02 2.89 3.56; H23 0.37 3.91 3.74; C24 -1.36 3.08 2.84; H25 -1.21 3.60 1.88; H26 -2.01 3.71 3.46; H27 -1.89 2.14 2.65; C28 -0.20 2.26 4.95; H29 -0.78 2.95 5.58; H30 0.78 2.09 5.43; H31 -0.74 1.31 4.90; Si(s) 0.10 1.46 0.14; Si(s) 3.00 -0.12 0.21; Si(s) 3.31 3.48 -0.01"}}, "notes": ["SiH3N(C(CH3)(NCH(CH3)2))(CH(CH3)2)* is taken as it lands from the gas, with no full bond from its Si to the slab. A form with one may be much lower, and may be the one in which it lands on another face.", "Whatever has over nine atoms other than H is in a wider cell than the rest. Each energy is taken against its own cell's clean slab.", "In RPBE the reactant lies above the free molecule at this structure, so that method's rates here mean little."], "run_times": ["a search for a fragment's poses with the learned potential PET-MAD (175 atoms): 1,670 s on 16 vCPUs (AMD EPYC).", "a search for a step's saddles with the learned potential PET-MAD (175 atoms): 3,037 s on 16 vCPUs (Intel Xeon).", "rev-vdW-DF2 search for a saddle and its ends in our DFT code, with the learned potential PET-MAD choosing the steps (175 atoms): 1,222 s on 16 vCPUs (AMD EPYC).", "rev-vdW-DF2 relaxation of a slab in our DFT code (144 atoms): 56 s on 16 vCPUs (AMD EPYC).", "rev-vdW-DF2 single point on a slab in our DFT code, with a search for lower electronic states, 3 runs (144 to 175 atoms): 43 to 814 s each on 16 vCPUs (AMD EPYC, Intel Xeon).", "r²SCAN+rVV10 single point on a slab in our DFT code, with a search for lower electronic states, 2 runs (144 to 175 atoms): 229 to 780 s each on 16 vCPUs (AMD EPYC, Intel Xeon).", "optB88-vdW single point on a slab in our DFT code, with a search for lower electronic states, 2 runs (144 to 175 atoms): 49 to 74 s each on 16 vCPUs (AMD EPYC).", "RPBE single point on a slab in our DFT code, with a search for lower electronic states, 2 runs (144 to 175 atoms): 35 to 136 s each on 16 vCPUs (AMD EPYC, Intel Xeon).", "searches for saddles and their ends with a learned potential, and not DFT (175 atoms): 34 s on one shared H100.", "rev-vdW-DF2 force constants of an adsorbate by finite differences in our DFT code, 6 runs (175 atoms): 1,078 to 1,842 s each on 16 vCPUs (AMD EPYC, Intel Xeon)."]}